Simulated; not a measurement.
{"formula": "RbK3Pd2P2", "space_group": "Pm", "property": "band gap", "method": {"name": "HSE06, without phonons or spin–orbit coupling", "program": "dft", "known_error": "In our tests HSE06 closed several narrow gaps, of up to 0.3 eV, and an optical one of 0.75 eV. A zero can also be false where the real crystal has a lower symmetry."}, "notes": ["The remaining notes are on the crystal's structure and ground state.", "r²SCAN+rVV10 can give a metal moments that are too large, or that the real one lacks, and can choose the wrong order."], "caution": "The crystal's structure or ground state is in some doubt; see the notes after the results.", "values": {"band_gap_eV": 0.0, "sizes_of_the_largest_moments_within_atomic_spheres_μB": {"P": 0.17, "Pd": 0.15}}, "structure": {"cell": {"a": 6.131, "b": 5.691, "c": 6.268, "beta": 104.37}, "sites": [["Rb", "1a", 0, 0, 0], ["K", "1a", 0.3486, 0, 0.666], ["K", "1b", 0.0627, 0.5, 0.3633], ["K", "1b", 0.7201, 0.5, 0.6986], ["Pd", "2c", 0.5313, 0.2515, 0.1894], ["P", "1a", 0.7717, 0, 0.4324], ["P", "1b", 0.2995, 0.5, 0.9337]], "relaxed_in": "r²SCAN+rVV10", "starting_structure": "a calculated one from the Open Quantum Materials Database"}, "ground_state": {"method": "r²SCAN+rVV10", "program": "dft", "energy_above_hull_meV_per_atom": 4, "band_gap_eV": 0.0, "magnetic_order": "ferromagnetic", "kind_of_order_is_decided_in_this_method": false}, "notes_on_the_results": {"notes": ["Neither spin has a gap at the Fermi level in HSE06.", "The remaining notes are on the crystal's structure and ground state.", "The magnetic order is undecided, since a rougher run with opposed spins, which are slight within the atomic spheres, ended near or below parallel spins and wasn't followed up."]}, "run_times": {"this_property": ["HSE06 single point with band energies (8 atoms, 80 k-points, bands at 5 k-points, spin-polarised): 49 s on 16 vCPUs (Intel Xeon)."]}}